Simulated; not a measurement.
{"material": "amorphous Ni₄₄Au₃₁P₂₅", "nominal_atomic_percent": {"Au": 31.0, "Ni": 44.0, "P": 25.0}, "how_its_cells_were_made": "The learned potential PET-MAD-S 1.6 cooled 6 melts of about 100 atoms (starting temperature 1500 to 1700 K) at 17 to 19 K/ps, with its pressure corrected to DFT's, to 45% of their starting temperature, and then to 300 K in a few ps. VASP, in r²SCAN at one k-point, without spin, then relaxed each glass's atoms and volume at 0 K. So fast a quench leaves more disorder than a real glass has, and the composition may really crystallise or unmix.", "caution": "Some of these results are doubtful; see the notes after them.", "cell": "Number 3 of 6. One cell's values scatter about the glass's.", "atoms_in_the_cell": {"Au": 31, "Ni": 44, "P": 25}, "structure": {"method": "A learned potential's quench, relaxed in r²SCAN by VASP.", "cubic_cell_side_angstrom": 11.163, "positions_angstrom": {"Au": [[9.65, 5.51, 2.95], [3.48, 6.02, 4.74], [9.45, 3.23, 1.23], [0.55, 5.99, 5.71], [0.29, 7.62, 9.46], [5.36, 3.89, 7.49], [1.19, 10.65, 2.79], [4.32, 7.02, 2.29], [9.48, 7.91, 6.83], [1.6, 0.22, 9.37], [10.1, 5.9, 0.13], [2.66, 5.16, 7.41], [7.06, 6.4, 7.51], [1.14, 6.73, 3.0], [10.13, 8.04, 1.88], [2.73, 8.6, 4.29], [10.58, 10.08, 8.27], [8.77, 8.19, 9.49], [0.81, 9.59, 0.24], [0.41, 2.55, 10.62], [6.28, 5.58, 4.88], [10.32, 0.51, 0.73], [1.28, 8.36, 6.86], [7.19, 1.66, 1.19], [8.96, 5.28, 5.73], [1.27, 5.07, 9.85], [3.56, 9.61, 1.29], [8.23, 7.53, 4.35], [9.76, 5.6, 8.41], [3.05, 2.94, 9.17], [11.03, 8.63, 4.49]], "Ni": [[0.11, 3.8, 3.99], [8.08, 10.45, 10.82], [6.67, 9.83, 8.65], [6.71, 1.36, 7.89], [7.58, 8.24, 0.77], [5.0, 8.21, 7.59], [8.35, 4.27, 10.23], [4.28, 10.19, 6.13], [0.82, 2.51, 7.92], [6.2, 0.64, 5.55], [4.7, 0.83, 1.54], [4.34, 11.13, 8.57], [2.39, 5.9, 0.88], [6.09, 0.65, 10.22], [5.39, 8.09, 4.84], [4.26, 6.66, 10.75], [4.69, 10.25, 3.58], [10.26, 3.21, 6.34], [6.61, 10.26, 1.78], [8.83, 3.09, 4.15], [2.67, 3.45, 0.69], [4.17, 9.05, 9.92], [9.75, 0.98, 5.28], [0.89, 2.28, 2.12], [2.83, 7.37, 8.76], [8.13, 10.56, 6.62], [8.62, 0.38, 3.13], [9.49, 1.35, 7.68], [3.14, 2.71, 6.35], [2.57, 3.51, 3.98], [6.62, 4.27, 0.94], [7.11, 9.87, 4.3], [2.28, 0.81, 0.66], [8.62, 1.8, 10.0], [6.32, 7.52, 9.85], [4.68, 3.59, 2.47], [5.04, 2.81, 10.94], [6.42, 2.75, 4.26], [8.02, 3.51, 7.71], [7.04, 6.31, 2.29], [1.16, 1.43, 4.77], [2.27, 0.18, 6.85], [5.92, 4.98, 9.87], [4.2, 1.53, 4.16]], "P": [[9.23, 10.12, 4.75], [3.17, 9.4, 7.88], [0.23, 0.8, 6.72], [8.35, 11.12, 8.81], [10.01, 3.21, 8.8], [4.74, 6.3, 8.59], [6.29, 9.44, 6.35], [2.43, 7.85, 10.95], [6.72, 2.92, 9.54], [4.42, 4.77, 0.57], [6.3, 8.34, 2.83], [6.06, 9.52, 10.82], [2.79, 11.04, 4.64], [3.94, 0.99, 10.47], [7.44, 6.14, 0.04], [4.62, 1.24, 6.89], [10.43, 1.79, 3.41], [7.9, 2.11, 5.99], [7.36, 4.19, 2.91], [6.17, 0.69, 3.32], [8.89, 9.99, 1.61], [4.55, 3.76, 4.91], [1.47, 4.46, 2.31], [3.08, 2.02, 2.31], [1.19, 3.63, 5.94]]}}, "density": {"method": "The volume that VASP's r²SCAN gave after the learned potential's quench.", "known_error": "Against 31 measured amorphous metals it was 3% high on average, and its root-mean-square error in a change was 9%.", "g_per_cm3": 11.3}, "resistivity": {"method": "Calculated by the Kubo–Greenwood formula, in r²SCAN without spin, by our plane-wave PAW DFT code, at 500 eV on a shifted 3×3×3 mesh. The formula's delta function is broadened to a half-width of 0.1 eV at 1/e of its height. The conductivity is averaged over the axes. The structure is VASP's relaxed one, with no thermal motion, so the temperature enters only by the Fermi function. Spin–orbit coupling, localisation beyond the cell, and a real sample's impurities, voids and surfaces are left out.", "known_error": "It narrowly missed our bar on 93 measured amorphous metals with under 40% of Mn, Fe and Co. It was about 10% low on average, and the root-mean-square error of the logarithm was 26% (32% among films), against 53% for one constant. By a split made afterwards, the 71 that are based on transition metals give 21% against 28%, with 83% of clearly different pairs in the right order, where our bar is 85%. All ten that measure over 300 µΩ cm came out at 0.4 to 0.7 of that. Only one of the 93 held nitrogen, and none was a boride or phosphide of an early transition metal.", "at_300_k_microohm_cm": 161.0, "at_other_broadenings_microohm_cm": {"0.05 eV": 188.0, "0.2 eV": 157.0, "0.4 eV": 155.0}, "notes_on_the_results": {"cautions": ["Among the checked alloys that were calculated at 100 to 200 µΩ cm, one constant did as well as this method (22%), so a small difference from another such alloy may not be real."]}}, "density_of_states": {"method": "Our sums over the same levels, in r²SCAN without spin, by our plane-wave PAW DFT code, each broadened by exp(−x²/s²) with s = 0.15 eV, and counting both spins.", "known_error": "It wasn't checked against measurements. A measured Sommerfeld coefficient is larger than the bare one, by the electrons' coupling to vibrations and spins.", "at_the_fermi_level_per_ev_and_atom": 0.41}, "notes_on_the_results": {"caution": ["Some or all of this alloy's cells have partly unmixed, into domains about as wide as a cell. So the values can depend on the cell's size, and needn't be a uniform glass's."]}, "run_times": ["r²SCAN ground state and Kubo–Greenwood sums in our DFT code (100 atoms): 248 s on 16 vCPUs (AMD EPYC)."]}